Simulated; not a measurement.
{"formula": "ScSn", "space_group": "Pnma", "property": "electric field gradients and quadrupole couplings", "method": {"name": "r²SCAN", "program": "dft", "known_error": "In our tests on 74 crystals, 83 quadrupole couplings of various elements lay typically 10% from the measured ones, and within 25% four times in five, though small ones can be far off."}, "notes": ["The gradients are for atoms at rest. Vzz is the tensor's principal value of largest size. A coupling is the size of eQVzz/h, for the isotope's tabulated quadrupole moment Q (Stone, IAEA, INDC(NDS)-0833, 2021).", "Spin–orbit coupling is left out, which can move the gradients at and beside Sn. In our tests it moved some heavy elements' by next to nothing, and Bi's in Bi₂Se₃ by over half."], "caution": "Some of these results are doubtful; see the notes after them.", "structure": {"cell": {"a": 7.947, "b": 4.115, "c": 5.808}, "sites": [["Sc", "4c", 0.1835, 0.25, 0.1317], ["Sn", "4c", 0.0477, 0.25, 0.6668]], "relaxed_in": "r²SCAN", "starting_structure": "a guess, made by putting other elements into a known structure and scaling its cell"}, "values": {"sites": {"Sc": {"Vzz_1e21_V_per_m2": 0.25, "asymmetry": 0.96, "Vzz_axis": "at 68° to its shortest bond (to Sn)", "isotope": "45Sc", "quadrupole_coupling_size_MHz": 1.34, "highest_NQR_line_MHz": 0.258}, "Sn": {"Vzz_1e21_V_per_m2": -11.8, "asymmetry": 0.43}}}, "ground_state": {"method": "r²SCAN", "program": "dft", "energy_above_hull_meV_per_atom": 67, "magnetic_order": "none"}, "notes_on_the_results": {"notes": ["At Sn, a coarser mesh of k-points may change the gradient by up to a quarter, or by 0.04 × 10²¹ V/m² where it is small.", "Where the asymmetry is near 1, Vzz's sign and axis say little.", "The remaining notes are on the crystal's structure and ground state.", "The crystal lies 67 meV per atom above another structure of this formula, one built by analogy with a form of ScPb, in space group I4_1/amd."]}, "run_times": {"this_property": ["r²SCAN single point with electric field gradients, 2 runs (8 atoms): 7 s (960 k-points) and 21 s (1,960 k-points) on 16 vCPUs."]}}